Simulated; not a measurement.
{"formula": "C20H15BrO3S", "space_group": "P2_1", "property": "refractive index and optical absorption", "method": {"name": "r²SCAN+rVV10 by independent particles, moved to HSE06's gap, without excitons, local fields, phonons or spin–orbit coupling", "program": "dft", "known_error": "In our tests on three crystals of molecules or rare-gas atoms the refractive index was 6 to 9% too high, partly because their relaxed cells are denser than the measured ones."}, "notes": ["Local fields, which are strong in a molecule or a molecular ion, would lower the index most along its bonds, and can halve the birefringence, though they hardly changed a carbonate's.", "The onsets rest on HSE06's gap, which is too narrow in such crystals, and leave out excitons, which lower a real edge and so take back much of that error, or reverse it. In our two tests, that gap lay 0.3 and 0.4 eV above the measured edge of absorption.", "Coordinates of k are in the reciprocal axes of the conventional cell.", "The remaining notes are on the crystal's structure and ground state.", "In a crystal of molecules, the gap in r²SCAN+rVV10 was typically 35 to 45% narrower than by G₀W₀ in our tests."], "structure": {"cell": {"a": 8.772, "b": 7.337, "c": 13.533, "beta": 108.77}, "sites": [["C", "2a", 0.0066, 0, 0.3606], ["C", "2a", 0.0303, 0.9748, 0.2573], ["C", "2a", 0.0986, 0.4709, 0.8292], ["C", "2a", 0.1108, 0.4396, 0.9401], ["C", "2a", 0.162, 0.937, 0.0698], ["C", "2a", 0.1757, 0.5326, 0.5462], ["C", "2a", 0.1867, 0.944, 0.8877], ["C", "2a", 0.177, 0.6089, 0.2672], ["C", "2a", 0.2058, 0.9522, 0.2665], ["C", "2a", 0.2405, 0.9775, 0.9952], ["C", "2a", 0.2376, 0.4366, 0.3001], ["C", "2a", 0.2451, 0.9916, 0.1688], ["C", "2a", 0.2691, 0.763, 0.3058], ["C", "2a", 0.2807, 0.0032, 0.8295], ["C", "2a", 0.3895, 0.0652, 0.0419], ["C", "2a", 0.3908, 0.4171, 0.3719], ["C", "2a", 0.4226, 0.7429, 0.3777], ["C", "2a", 0.4296, 0.0896, 0.8754], ["C", "2a", 0.4844, 0.1203, 0.9823], ["C", "2a", 0.4835, 0.5707, 0.411], ["H", "2a", 0.0573, 0.6248, 0.2118], ["H", "2a", 0.0734, 0.8746, 0.8522], ["H", "2a", 0.1019, 0.6438, 0.5027], ["H", "2a", 0.1283, 0.5702, 0.9821], ["H", "2a", 0.1492, 0.4073, 0.5004], ["H", "2a", 0.1639, 0.3177, 0.27], ["H", "2a", 0.2149, 0.4933, 0.8186], ["H", "2a", 0.2171, 0.3561, 0.9769], ["H", "2a", 0.2722, 0.0476, 0.3272], ["H", "2a", 0.3025, 0.567, 0.5664], ["H", "2a", 0.3963, 0.0561, 0.5337], ["H", "2a", 0.402, 0.6892, 0.9818], ["H", "2a", 0.4389, 0.283, 0.3982], ["H", "2a", 0.495, 0.8627, 0.4079], ["H", "2a", 0.5005, 0.133, 0.8272], ["O", "2a", 0.0197, 0.8444, 0.0417], ["O", "2a", 0.1183, 0.014, 0.4418], ["O", "2a", 0.1474, 0.5052, 0.6441], ["S", "2a", 0.4256, 0.0971, 0.1745], ["Br", "2a", 0.202, 0.9768, 0.6825]], "relaxed_in": "r²SCAN+rVV10", "starting_structure": "a measured one from the Crystallography Open Database"}, "values": {"refractive_index_at_long_wavelengths": 1.83, "electronic_permittivity": 3.35, "refractive_index_at_589_nm": 1.89, "refractive_index_at_589_nm_by_polarisation": {"along b": 1.74, "at 9° from a": 1.84, "nearly perpendicular to the ab plane": 2.07}, "birefringence_at_long_wavelengths": 0.286, "birefringence_at_589_nm": 0.339, "abbe_number": 18, "onset_of_direct_absorption_at_1_per_μm_eV": 3.86, "onset_above_band_gap_eV": 0.01, "onset_of_direct_absorption_at_10_per_μm_eV": 3.93, "direct_absorption_at_589_nm_per_μm": 0, "efficiency_of_an_ideal_solar_cell_0.5_μm_thick_by_direct_absorption_percent": 0.1}, "ground_state": {"method": "r²SCAN+rVV10", "program": "dft", "energy_above_hull_meV_per_atom": 237, "magnetic_order": "none"}, "notes_on_the_results": {"notes": ["Every transition is moved up by 0.77 eV, which makes the least direct gap 3.85 eV, as in HSE06. That is also its band gap.", "The transition across r²SCAN+rVV10's least direct gap, at the zone-boundary point k = (0, 0, 0.5), is forbidden or nearly so: its Kane energy 2|p|²/m is under 0.01 eV. The first transition at that point whose mean Kane energy is 1 eV or more lies 0.43 eV higher. But absorption is strong just above that gap, so the transition across the least direct gap doesn't describe the edge.", "The polarisations' onsets lie close together: their spread, from where one reaches 1 per μm to where all do, is 0.04 eV.", "Up to 11 eV, the mean ε₂, smoothed by 0.1 eV, has peaks of 2.9 at 4.3 eV, 3.3 at 4.8 eV, 3.7 at 5.3 eV and 4.4 at 6.1 eV."]}, "run_times": {"this_property": ["HSE06 single point with band energies (80 atoms, 9 k-points, bands at 8 k-points): 2.1 min on 32 vCPUs (Intel Xeon).", "r²SCAN+rVV10 single point with independent-particle optics (80 atoms, 24 k-points, 323 bands, k·p interpolation between the k-points): 50 s on 16 vCPUs (AMD EPYC).", "r²SCAN+rVV10 single point with independent-particle optics (80 atoms, 24 k-points, 1 k-point for the optics, 113 empty bands): 39 s on 16 vCPUs (AMD EPYC).", "Together these used 90 vCPU-minutes."]}}